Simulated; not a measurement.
{"formula": "VPt", "space_group": "Pmma", "property": "vacancy", "of": {"defect": "V vacancy", "charge": 0}, "method": {"name": "r²SCAN supercell, relaxed in a fixed cell", "program": "dft", "known_error": "In 25 pure metals the vacancy's energy was 0.3 eV from the measured one on average and up to 1.1 eV off; no alloy or metallic compound was checked, and of magnetic compounds only two oxides, whose O vacancies were 0.3 and 0.9 eV too high."}, "notes": ["It is in an antiferromagnetic supercell of 48 atoms that repeats every 9.4 Å.", "In the compound the chemical potential of V is at most its element's, and wherever it is lower, the vacancy costs less by as much.", "The values leave out spin–orbit coupling.", "The remaining notes are on the crystal's structure and ground state.", "r²SCAN can give a metal moments that are too large, or that the real one lacks, and can choose the wrong order."], "values": {"formation_energy_with_its_atom_put_in_its_element_eV": 2.67, "the_same_with_no_atom_moved_eV": 2.77, "element_as": "bcc V (space group Im-3m)", "change_of_net_moment_muB": 1.7}, "structure": {"cell": {"a": 4.456, "b": 2.699, "c": 4.769}, "sites": [["V", "2e", 0.25, 0, 0.1725], ["Pt", "2f", 0.25, 0.5, 0.6766]], "relaxed_in": "r²SCAN", "starting_structure": "a calculated one from the Materials Project"}, "ground_state": {"method": "r²SCAN", "program": "dft", "energy_above_hull_meV_per_atom": 0, "magnetic_order": "antiferromagnetic"}, "notes_on_the_results": {"notes": ["Relaxing moves the nearest atoms: 4 V by 0.07 Å inwards on average; 8 Pt by 0.01 Å outwards on average.", "A learned potential (PET-OMat) gave DFT its first guess, and found no other low minimum by pushing the atoms around this vacancy."]}, "run_times": {"this_property": ["The learned potential PET-OMat, relaxations of a supercell with a vacancy (47 atoms, 1 defect position): 18 s on 16 vCPUs (AMD EPYC).", "r²SCAN relaxation in a fixed cell, 2 runs (24 k-points, spin-polarised, 4 steps): 87 s (47 atoms) and 95 s (48 atoms) on 16 vCPUs (AMD EPYC).", "r²SCAN single point, 3 runs (spin-polarised): from 30 s (8 atoms, 1,296 k-points) to 6.3 min (47 atoms, 6×6×6 k-mesh) on 16 vCPUs (AMD EPYC), summing to 7.9 min.", "r²SCAN single point (8 atoms, 144 k-points, spin-polarised): 44 s on 4 vCPUs (AMD EPYC).", "Together these used 3.0 vCPU-hours.", "Its runs, timed or not, include those on the perfect crystal, but not any shared ones behind its element's energy."]}}